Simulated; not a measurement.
{"property": "capture of carriers at a defect's level", "host": "α-quartz SiO₂", "formula": "SiO2", "space_group": "P3_221", "defect": "Ge on a site of Si next to an interstitial O", "symbol": "Ge_Si–O_i", "level": "(-1/-2)", "method": "Every value is calculated by DFT, and not measured, in our plane-wave PAW DFT code. Each is under its method's name: the screened hybrid HSE06; DD-r²SCAN, which is r²SCAN with a share of 1/ε∞ = 0.417 of unscreened exact exchange; the middle-range hybrid HISS; or plain r²SCAN, whose gap is too narrow. The cell has 144 sites, on r²SCAN's lattice, with one mean-value k-point and smooth cutoffs centred on 510 eV (HSE06 and HISS) and 540 eV (DD-r²SCAN and r²SCAN). Each charge's start came from a search of many sites, shapes and spins in r²SCAN and HSE06, on an earlier build. HSE06 relaxed those starts. To find two states that a downhill path joins, one charge's structure is then given the other charge and relaxed. Each method relaxed both states at those spins, and followed each along the line through the minima, with closed shells kept unpolarised. Lower electronic states were searched for at both minima's structures, and not at the other points. The points take a looser SCF tolerance than the default, which moved a test's energy by under 0.2 meV. Where the carrier leaves its orbital on the defect, the difference of the two curves is extended as a straight line. Levels have Kumagai and Oba's correction (Phys. Rev. B 89, 195205), and count from that method's own band edges. The ions beyond the cell are added, as a second vibration that a point charge displaces, to the relaxation energies, Huang–Rhys factors, light, barriers and cross-sections. Cross-sections follow Alkauskas, Yan and Van de Walle (Phys. Rev. B 90, 075202), on each method's anharmonic curves. All take HSE06's electron–phonon coupling with the bands within 26 meV of the edge, uncorrected for the cell's charge, and a point charge's Sommerfeld factor at HSE06's harmonic mean mass. That analysis is by our own code. There is no spin–orbit coupling, dispersion term, vibrational entropy or narrowing of the gap by vibrations.", "lab_check": {"result": "This kind missed most of the marks that were set before it was compared with measurements. Only its levels passed. The figures are HSE06's, mostly for Si, Ge and GaN, and no gate oxide or silicon nitride was checked.", "levels": "Passed in HSE06 and DD-r²SCAN, and missed in the other two. 55 of 57 were found, and missed by 0.13 eV on average (10% of the gap), and by up to 0.67. DD-r²SCAN's missed by 0.13, HISS's by 0.18 and r²SCAN's by 0.28. Differences within a host missed by 0.14 eV, which is 90% of their mean size, though those over 0.2 eV had the right sign in 93% of pairs. The only three in oxides (Ga₂O₃ and ZnO) were all about 0.4 eV too shallow (34 to 71% of their depth). HSE06's gaps of GaN and AlN are 8% too narrow, and the other hybrids' 5 to 16% too wide. Oxides' gaps may be further off.", "relaxation_energies": "Missed. 20 were too large by 0.17 eV on average (53% of the measured mean), as an offset and not a factor, and the other hybrids' were larger still. In GaN about 0.07 eV of that comes from how the measured ones are defined. Changes within a host were good to 28%, and those over 0.1 eV had the right sign in 96% of pairs. Ten phonon energies were 37% too low, largely as they leave out the ions beyond the cell.", "light": "Missed. All 16 energies were too low, by 0.45 eV on average (17%; DD-r²SCAN's missed by 12% and HISS's by 11%) and by up to 1.3 in ZnO, though changes over 0.2 eV within a host all had the right sign. Ten widths in GaN were within 11% on average, but their order was unreliable.", "cross_sections": "Missed badly. 30 of 44 got a value. The 16 that release under three times their relaxation energy were off by a median factor of 10, and by up to 10⁵. The other 14 were off by a median factor of about 6,000, and by up to 10¹⁰ or more, nearly all too low, as were all 7 at attractive centres.", "barriers": "Missed. The cross-sections' own had a value for only 11, which missed by 0.02 eV on average, or as much as their size. Of the 16 classical barriers on the curves, 8 were under 0.1 eV, and the rest were 0.12 to 2.3 eV. So a high barrier or a small cross-section here doesn't show that the real capture is slow."}, "known_error": "A random sample, of 69 levels of 25 defects, was repeated in HSE06 in a cell about twice as large, at one k-point. In gaps over 2 eV the levels moved by 0.3% of the gap on average, the relaxation energies by 1.5% of their mean and the barriers by 5% of theirs. In narrower gaps those were 1.3%, 7% and 27%, the last mostly in a few cases. Cross-sections typically moved under twofold, but at worst by over 10⁵ (in Ge). By the later, fuller set of those repeats, about one in nine distances between the minima, and one in seven Huang–Rhys factors, moved by 10% or more. Searching 26 crossings in all coordinates changed their barriers by about 20% of their mean, and lowered 5 by over 0.1 eV. In a small cell, VASP's HSE06 repeated 172 sums of the two relaxation energies to 0.3% of their mean in the wider gaps, and to 0.5% in the narrower. In one more it ended in another electronic state, and was 55% higher. A barrier that rests on an extended curve is rough. Searching 61 defects again, with three times the random moves, found a lower state at 7 of their 183 stable charges (4%).", "definitions": "Q is the mass-weighted distance along the straight line from the higher charge's minimum (x = 0) to the lower's (x = 1). A charge's relaxation energy is its energy at the other's structure above its own minimum. Its phonon energy is from the cell's curvature along Q about that minimum, and its Huang–Rhys factor counts the phonons in its relaxation. A barrier on the curves is the least classical energy at which the two states meet, with the carrier at its band's edge. Tunnelling or a crossing off the line can make a real activation energy far lower, and a repulsive centre's field adds to it. Marcus's is (released − λ)²/4λ, for the mean relaxation energy λ, where the two are within twofold. A capture is inverted if it releases more than the final charge's relaxation energy. Light's energies are vertical ones, between the level and that band's edge. They're given where they lie in the gap and both charges keep the carrier on the defect, and don't show that it glows. A width is at half height, for a Gaussian. It takes one vibration along the line for all those in the cell, and so is narrower than they would give wherever soft and stiff ones both take part. A cross-section is for direct capture by many phonons alone, into one final structure, and is the coefficient over √(3kT/m), with the density-of-states mass. It leaves out capture through excited or hydrogen-like states, other vibrations, Auger capture and light, so a real one can be far larger. The carrier is taken to be in its band, though many oxides trap holes by themselves. A host's atom between the sites, with an empty site beside it, has sometimes just swung aside by about 1 Å, with its bonds whole. A small v is a vacancy.", "notes_with_values_in_HSE06_unless_they_name_another_method": ["Some of these results are doubtful; see the notes after them."], "band_gap_eV": {"HSE06": 7.82, "DD-r²SCAN": 10.58, "HISS": 8.97, "r²SCAN": 6.61}, "level_above_valence_band_eV": {"HSE06": 4.52, "DD-r²SCAN": 6.2, "HISS": 5.11, "r²SCAN": 3.73}, "distance_between_the_minima_u½Å": {"HSE06": 10.6, "DD-r²SCAN": 10.37, "HISS": 10.56, "r²SCAN": 10.72}, "longest_move_of_an_atom_Å": {"HSE06": 1.37, "DD-r²SCAN": 1.28, "HISS": 1.32, "r²SCAN": 1.4}, "part_of_each_relaxation_energy_from_ions_beyond_the_cell_eV": 0.33, "states": [{"charge": -1, "net_spin_μB": 1, "structure_in_HSE06": "One O lies between the sites, with 1 Si at 1.70 Å, 1 Ge at 1.91 Å and 1 O at 2.04 Å. One O lies between the sites, with 1 Si at 1.79 Å, 1 Ge at 1.81 Å and 1 O at 2.04 Å. One Ge lies on a 4-fold site of Si, with 5 O at 1.76 to 1.91 Å. A 2-fold site of O is empty, 1.02 Å from the O, 1.04 Å from the O and 1.42 Å from the Ge.", "relaxation_energy_eV": {"HSE06": 1.99, "DD-r²SCAN": 2.05, "HISS": 2.05, "r²SCAN": 1.83}, "phonon_energy_meV": {"HSE06": 28, "DD-r²SCAN": 26, "HISS": 27, "r²SCAN": 28}, "Huang_Rhys_factor": {"HSE06": 62.0, "DD-r²SCAN": 69.0, "HISS": 67.0, "r²SCAN": 56.0}}, {"charge": -2, "net_spin_μB": 0, "structure_in_HSE06": "One O lies between the sites, with 1 Si at 1.75 Å and 1 Ge at 1.77 Å. One Ge lies on a 4-fold site of Si, with 5 O at 1.77 to 1.85 Å. Those two atoms are 1.77 Å apart.", "relaxation_energy_eV": {"HSE06": 2.15, "DD-r²SCAN": 2.34, "HISS": 2.27, "r²SCAN": 2.04}, "phonon_energy_meV": {"HSE06": 33, "DD-r²SCAN": 32, "HISS": 32, "r²SCAN": 32}, "Huang_Rhys_factor": {"HSE06": 58.0, "DD-r²SCAN": 66.0, "HISS": 63.0, "r²SCAN": 56.0}}], "electron_capture": {"reaction": "Ge_Si–O_i(-1) + e⁻ → Ge_Si–O_i(-2)", "centre": "repulsive", "energy_released_eV": {"HSE06": 3.3, "DD-r²SCAN": 4.38, "HISS": 3.86, "r²SCAN": 2.88}, "barrier_on_the_curves_eV": {"HSE06": "not found, as the level stops moving", "DD-r²SCAN": "not found, as the level stops moving", "HISS": "not found, as the level stops moving", "r²SCAN": "not found, as the level stops moving"}, "Marcus's_barrier_eV": {"HSE06": 0.18, "DD-r²SCAN": 0.54, "HISS": 0.34, "r²SCAN": 0.11}, "emitted_light_eV": {"HSE06": 1.15, "DD-r²SCAN": 2.04, "HISS": 1.59, "r²SCAN": 0.84}, "absorbed_light_that_frees_the_carrier_eV": {"HSE06": 5.29, "DD-r²SCAN": 6.42, "HISS": 5.91, "r²SCAN": 4.71}, "no_cross_section": "The curves give none."}, "hole_capture": {"reaction": "Ge_Si–O_i(-2) + h⁺ → Ge_Si–O_i(-1)", "centre": "attractive", "energy_released_eV": {"HSE06": 4.52, "DD-r²SCAN": 6.2, "HISS": 5.11, "r²SCAN": 3.73}, "barrier_rests_on_an_extended_curve_in": "DD-r²SCAN", "barrier_on_the_curves_eV": {"HSE06": "not found, as too few points count", "DD-r²SCAN": "over 2.5", "HISS": "not found, as too few points count"}, "Marcus's_barrier_eV": {"HSE06": 0.72, "DD-r²SCAN": 1.83, "HISS": 1.01, "r²SCAN": 0.41}, "emitted_light_eV": {"HSE06": 2.53, "DD-r²SCAN": 4.16, "HISS": 3.06, "r²SCAN": 1.9}, "its_width_at_0_K_eV": {"HSE06": 0.53, "DD-r²SCAN": 0.55, "HISS": 0.54, "r²SCAN": 0.5}, "absorbed_light_that_frees_the_carrier_eV": {"HSE06": 6.67, "DD-r²SCAN": 8.54, "HISS": 7.38, "r²SCAN": 5.77}, "doubts_on_the_cross_section": "In r²SCAN the curves cross close to the minimum at which the coupling was taken, where a coupling that is linear in the move vanishes, so the cross-section may be off tenfold or more, mostly by being too small. An attractive centre often captures much faster through its hydrogen-like states.", "direct_multiphonon_cross_section_at_300_K_cm²": {"DD-r²SCAN": "under 1e-24", "r²SCAN": 9.5e-23}, "in_HSE06": {"coupling_eV_per_u½Å": 0.0091, "coupling_taken_at": "Ge_Si–O_i(-2)", "Sommerfeld_factor_at_300_K": 130.0}}, "agreement_between_methods": {"the_level_lies": {"in the gap's upper half": "HSE06, DD-r²SCAN, HISS and r²SCAN"}, "the_electron's_capture_is": {"inverted": "HSE06, DD-r²SCAN, HISS and r²SCAN"}, "the_hole's_capture_is": {"inverted": "HSE06, DD-r²SCAN, HISS and r²SCAN"}, "range_of_λ_among_the_hybrids_as_percent_of_its_mean": 6}, "atoms_in_HSE06": {"orbital_that_takes_the_carrier": "By Löwdin's projections at x = 0.5 and one k-point, which can make like atoms differ, it has 49% on O2 (mostly p) and 46% on O1 (mostly p), and 0% on the half of the atoms that is furthest from the defect.", "bonds_and_near_distances_that_change_most_Å_from_-1_to_-2": ["O1–O2 2.04 → 2.32", "O1–Ge1 1.914 → 1.771", "Si1–O2 1.789 → 1.681", "O6–Si1 1.662 → 1.757", "O4–Ge1 1.761 → 1.834", "O1–Si1 1.698 → 1.752", "O7–Si1 1.644 → 1.696"], "columns": "atom | place at x = 0, in Å from the defect's middle | move to x = 1, in Å | moments at x = 0 and 1, in μB | Bader charges likewise", "nearest_atoms": ["O1 | 0.65 0.38 -0.84 | -0.56 -1.16 -0.47 | 0.51 0.00 | -1.13 -1.46", "O2 | -0.95 0.30 0.42 | 0.57 0.35 0.03 | 0.45 0.00 | -1.14 -1.51", "Ge1 | 0.35 -0.95 0.51 | 0.09 -0.05 -0.10 | 0.00 0.00 | 2.63 2.61", "Si1 | -0.91 0.91 -1.26 | 0.07 -0.22 0.09 | 0.01 0.00 | 3.34 3.32", "O3 | 1.97 -0.75 1.17 | 0.05 0.18 -0.01 | 0.00 0.00 | -1.52 -1.53", "O5 | -0.46 -1.76 1.89 | -0.04 0.11 -0.08 | 0.00 0.00 | -1.52 -1.53", "O6 | -1.82 2.23 -0.80 | -0.04 -0.15 -0.02 | 0.00 0.00 | -1.67 -1.66", "O7 | -1.90 -0.24 -1.90 | -0.23 0.19 -0.10 | 0.00 0.00 | -1.67 -1.66", "O8 | 2.35 -3.97 -0.08 | 0.42 -0.42 -0.48 | 0.00 0.00 | -1.68 -1.68"]}, "curves_in_HSE06": {"columns": "x | Q in u½Å | the cell's energy in eV above its own minimum, of Ge_Si–O_i(-1) | of Ge_Si–O_i(-2). Brackets mark a point that the curve leaves out, as one charge's electrons are changing their state there or before it, and a dash one that wasn't obtained.", "points": ["-0.43 | -4.51 | 2.599 | 4.066", "-0.32 | -3.37 | 1.407 | 2.935", "-0.22 | -2.29 | 0.618 | 2.239", "-0.12 | -1.32 | 0.193 | 1.909", "0.00 | 0.00 | 0.000 | 1.820", "0.10 | 1.06 | 0.098 | 1.942", "0.20 | 2.12 | 0.331 | 2.113", "0.30 | 3.18 | 0.609 | 2.217", "0.40 | 4.24 | 0.851 | 2.164", "0.50 | 5.30 | 1.012 | 1.917", "0.60 | 6.36 | 1.091 | 1.502", "0.70 | 7.42 | 1.129 | 0.995", "0.80 | 8.48 | 1.190 | 0.504", "0.90 | 9.54 | 1.346 | 0.139", "1.00 | 10.60 | 1.653 | 0.000", "1.10 | 11.69 | (2.133) | 0.167", "1.19 | 12.64 | (2.695) | 0.611", "1.29 | 13.65 | – | 1.403", "1.39 | 14.73 | – | 2.597"]}, "host_crystal": {"primitive_cell_Å": ["4.9192 0.0000 0.0000", "-2.4596 4.2602 0.0000", "0.0000 0.0000 5.4160"], "supercell_matrix": [[-2, 1, 0], [-2, -3, 0], [2, 1, 2]], "nearest_image_Å": 13, "means_over_directions_in_r²SCAN": {"optical_permittivity": 2.4, "static_permittivity": 4.5, "mean_longitudinal_optical_phonon_meV": 124}, "masses_of_one_band_and_valley_in_HSE06": {"electron": {"density_of_states": 0.49, "harmonic_mean": 0.49}, "hole": {"density_of_states": 4.2, "harmonic_mean": 3.0}}}, "notes_on_the_results": {"notes_with_values_in_HSE06_unless_they_name_another_method": ["This Ge_Si–O_i(-2) lies 0.07 eV above the lowest that was found at that charge, and so is metastable. The level between the two charges' lowest states is at 4.45 eV from the valence band's edge.", "In HSE06, DD-r²SCAN, HISS and r²SCAN the level stops moving along the line before it reaches the conduction band. An excited state, which an extended curve may follow, or other motions could still take it there, so this doesn't show that electrons are captured slowly.", "In HSE06, DD-r²SCAN, HISS and r²SCAN a curve has a hump between the minima, so the straight line is a poor path, and its barriers, phonon energies and cross-sections may be far off.", "A level that involves a strongly relaxed state can depend on the cell. "]}, "run_times": ["HSE06 relaxation and search for lower electronic states in our DFT code, 4 runs (145 atoms): 19 to 30 s each on one H100.", "HSE06 in our DFT code: both charges' relaxations, the points of both curves, and the searches for lower electronic states (145 atoms): 157 s on one H100.", "HSE06 relaxation of the perfect supercell, and band edges in the primitive cell, in our DFT code (144 atoms): 15 s on one H200.", "HSE06 electron–phonon couplings with the band edges in our DFT code (145 atoms): 49 s on one H100.", "DD-r²SCAN in our DFT code: both charges' relaxations, the points of both curves, and the searches for lower electronic states (145 atoms): 253 s on one H100.", "DD-r²SCAN relaxation of the perfect supercell, and band edges in the primitive cell, in our DFT code (144 atoms): 14 s on one H200.", "HISS in our DFT code: both charges' relaxations, the points of both curves, and the searches for lower electronic states (145 atoms): 216 s on one H100.", "HISS relaxation of the perfect supercell, and band edges in the primitive cell, in our DFT code (144 atoms): 24 s on one H200.", "r²SCAN in our DFT code: both charges' relaxations, the points of both curves, and the searches for lower electronic states (145 atoms): 915 s on 32 vCPUs (Intel Xeon Platinum 8488C).", "r²SCAN relaxation of the perfect supercell, and band edges in the primitive cell, in our DFT code (144 atoms): 10 s on 32 vCPUs (AMD EPYC)."]}